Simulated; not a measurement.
{"step": "Ir(CH2CHCH2)* → Ir(CH2CHCH)* + H*", "face": "Ir(100)", "about": "Part of a network of reactions for the thermal atomic layer deposition of Ir on itself. The slab was cut from the crystal at rev-vdW-DF2's lattice (a = 3.859 Å), and is 7.7 Å thick, with its lowest 60% of atoms held. In rev-vdW-DF2 its surface energy is 22% above that of the lowest face that was tried, (111). In rev-vdW-DF2's tests of this slab with Cl, CO and an adatom, a finer k-mesh than the energies' moved an energy of adsorption by up to 0.009 eV (0.5%), a wider cell (where the site was the same) by 0.02 eV (0.9%), and more held layers by 0.06 eV (3.3%), where the percentages are of those energies' mean size. This face is as it was cut. A real clean Ir(100) takes on a denser, nearly hexagonal top layer, which many adsorbates undo, and which wasn't calculated.", "method": "Plane-wave PAW DFT in our DFT code. rev-vdW-DF2 made the structures and vibrations, from starts that learned potentials proposed, and r²SCAN+rVV10, optB88-vdW and RPBE are single points on those structures. optB88-vdW is close kin to rev-vdW-DF2, so their agreement shows little, and RPBE has no dispersion, so it binds large fragments too weakly. A star marks what is adsorbed. Each fragment is alone in its cell on a clean face, where a film that grows is crowded and rough. Energies are electronic, with no zero-point energy unless they say so. The slab is Ir80, with its lowest 48 atoms held, in a cell of 1.19 nm² by 25 Å, with a dipole correction. Its k-mesh is 2×2 shifted for structures and 3×3 shifted for energies, which are extrapolated from a Gaussian smearing of 0.2 eV. Each energy had a search for lower electronic states. rev-vdW-DF2's also tested for a magnet, and the other methods have spin only where it found one. Wavenumbers are with the slab held still, so by the reduced mass the stretch of a bond to one of its atoms is too low, by up to about half where that atom is much the lighter. Reactants and products are each at their lowest found, and apart, from runs that aren't among those timed here. Atoms count as bonded within 1.22 times the sum of their covalent radii plus 0.1 Å, and hollows of different stacking aren't told apart.", "search": "The learned potential PET-MAD began 18 scans and 40 guesses with the bonds half made, and refined the lowest, which it also tried at 24 other places. Another learned potential climbed from 32 copies of the lowest tops. DFT tried 1 of the lowest paths, and a lower one may exist. Moves between sites and conformers are taken to be faster than the step. One calculator jumped between all these structures, which is the likely cause of any warning on its trajectory's energy.", "known_errors": ["Against 15 barriers of small molecules on Ru, Rh, Ir and NiAl, derived from measurements (three are those of functionals that match molecular beams, one of them RPBE), the mean absolute error was 0.41 eV (46% of the mean size) in rev-vdW-DF2, 0.50 (55%) in r²SCAN+rVV10, 0.35 (39%) in optB88-vdW and 0.16 (18%) in RPBE. On average rev-vdW-DF2 put the 7 from the gas 0.56 eV (77%) too low, the 5 splittings on the surface 0.29 eV (31%) too low and the 3 recombinations 0.28 eV (22%) too high. In rev-vdW-DF2, 29 differences between them of over 0.2 eV (0.87 on average) were 58% off, and 86% had the right sign. So rev-vdW-DF2 missed our pass mark (0.2 eV and 25%, with differences under 50% off and 85% right in sign). RPBE met it. Trends between faces are barely tested. No measured case had a halogen, a precursor or a large ligand, or was on Mo or a silicide.", "In all 26 whole reactions that were checked against tabulated enthalpies (of metal halides, carbonyls and RuO₄), all four methods put the way from the gaseous precursor to the film too far uphill, by a mean 1.6 to 1.9 eV a molecule (47% to 57% of the mean size). Their spread doesn't show this error, and how it's shared among the steps is unknown.", "A random 162 steps were searched again on PET-MAD alone, about three times as hard and from another seed. In rev-vdW-DF2 its top was over 0.1 eV lower (about 14% of a typical barrier) in 24, and that much higher in 11. Only 10 of the lower ones were converged saddles that lead to the products, and those were at most 0.5 eV lower.", "As a test of the program alone, VASP made r²SCAN+rVV10 single points on the same structures for 1099 steps of smaller fragments without spin. Its barriers differed from our DFT code's by a mean 0.004 eV (0.6% of their mean size), and by at most 0.03."], "outcome": "The top is a saddle that was converged on DFT's forces, with a negative curvature along its mode. DFT relaxations from its two sides gave the structures before and after it. Those could stop at 0.05 eV/Å, so either may be a shelf and no true minimum.", "top_above_the_reactants_eV": {"rev-vdW-DF2": 0.31, "r²SCAN+rVV10": 0.26, "optB88-vdW": 0.39, "RPBE": 0.32, "range": "0.13 eV, 41% of their mean size (0.13 eV without RPBE)"}, "reaction_energy_eV": {"rev-vdW-DF2": -0.29, "r²SCAN+rVV10": -0.39, "optB88-vdW": -0.2, "RPBE": -0.25, "range": "0.19 eV, 67% of their mean size (0.19 eV without RPBE)", "signs": "agree"}, "rates": {"about": "By transition-state theory, at kT/h over the highest in free energy of the top and the two sides, with no tunnelling, diffusion or count of equivalent paths. Where two fragments meet, a constant is per site, and is to be multiplied by both coverages. The adsorbate's atoms vibrate harmonically on a rigid slab, with imaginary modes and those under 50 cm⁻¹ raised to that, which understates the entropy of what is loosely bound.", "°C": [200, 300, 400], "forward": {"rev-vdW-DF2_zero_point_change_to_the_top_eV": -0.11, "rev-vdW-DF2_prefactor_over_the_top_at_300_°C_per_s": "5.5e+12", "log10_rate_constant_per_s": {"rev-vdW-DF2": [10.6, 11.1, 11.4], "r²SCAN+rVV10": [11.1, 11.4, 11.7], "optB88-vdW": [9.7, 10.3, 10.7], "RPBE": [10.5, 10.9, 11.3], "range": [1.4, 1.1, 1.0], "range_without_RPBE": [1.4, 1.1, 1.0]}}, "backward": {"rev-vdW-DF2_zero_point_change_to_the_top_eV": 0.0, "rev-vdW-DF2_prefactor_over_the_top_at_300_°C_per_s": "9.0e+12", "log10_rate_constant_per_s": {"rev-vdW-DF2": [6.6, 7.7, 8.5], "r²SCAN+rVV10": [5.9, 7.2, 8.1], "optB88-vdW": [6.5, 7.7, 8.5], "RPBE": [6.8, 7.9, 8.7], "range": [0.9, 0.7, 0.6], "range_without_RPBE": [0.7, 0.5, 0.4]}}}, "in_rev-vdW-DF2": {"apart": {"Ir(CH2CHCH2)*": "Ir to 4 Ir; C to 1 Ir (×2)", "Ir(CH2CHCH)*": "Ir to 4 Ir; C to 2 Ir", "H*": "H to 2 Ir"}, "along_the_path": {"before": {"eV_against_the_top_on_the_structures_mesh": -0.25, "parting_C2–H4_Å": 1.1, "bonded": "Ir to 4 Ir; C to 1 Ir"}, "top": {"eV_against_the_top_on_the_structures_mesh": 0.0, "parting_C2–H4_Å": 1.53, "bonded": "Ir to 4 Ir; C to 2 Ir; H to 1 Ir"}, "after": {"eV_against_the_top_on_the_structures_mesh": -0.61, "parting_C2–H4_Å": 2.85, "bonded": "Ir to 4 Ir; C to 2 Ir; H to 2 Ir"}}, "at_the_top": {"bonds_to_the_slab_Å": {"Ir1–Ir(s)": [2.58, 2.58, 2.58, 2.6], "C2–Ir(s)": [2.08, 2.21], "H4–Ir(s)": [1.66]}, "own_bonds_Å": {"C2–H3": 1.1, "Ir1–C5": 2.2, "C2–C5": 1.49, "C5–H6": 1.1, "Ir1–C7": 2.13, "C5–C7": 1.43, "C7–H8": 1.09, "C7–H9": 1.1}, "bader_charge_e": -0.08, "bader_charges_e": {"Ir1": 0.1, "C2": -0.22, "H3": 0.06, "H4": 0.01, "C5": -0.07, "H6": 0.07, "C7": -0.14, "H8": 0.05, "H9": 0.05}, "work_function_eV": {"clean": 5.81, "with_it": 4.96}, "d_band_centre_of_the_bonded_atoms_when_clean_eV": -2.02, "largest_move_of_a_slab_atom_Å": 0.18, "wavenumbers_cm-1": "779i 84 106 129 144 236 252 398 403 434 540 601 703 862 900 914 957 1072 1153 1178 1328 1422 1930 2978 2994 3019 3080", "structure_Å": "Ir1 0.00 0.00 1.74; C2 -1.47 -2.56 1.77; H3 -2.44 -2.54 2.28; H4 -1.26 -4.08 1.83; C5 -0.36 -2.00 2.58; H6 0.59 -2.55 2.58; C7 -0.55 -0.96 3.55; H8 0.19 -0.84 4.35; H9 -1.57 -0.65 3.82; Ir(s) 1.42 -1.31 0.03; Ir(s) 1.39 1.43 0.07; Ir(s) -1.46 -1.33 0.08; Ir(s) -1.37 1.40 0.06; Ir(s) -1.35 -4.09 0.17"}}, "run_times": ["a search for a fragment's poses with the learned potential PET-MAD (89 atoms): 839 s on 16 vCPUs (Intel Xeon).", "a search for a step's saddles with the learned potential PET-MAD (89 atoms): 996 s on 16 vCPUs (AMD EPYC).", "rev-vdW-DF2 search for a saddle and its ends in our DFT code, with the learned potential PET-MAD choosing the steps (89 atoms): 470 s on 16 vCPUs (AMD EPYC).", "rev-vdW-DF2 relaxation of a slab in our DFT code (80 atoms): 58 s on 16 vCPUs (Intel Xeon).", "rev-vdW-DF2 single point on a slab in our DFT code, with a search for lower electronic states, 3 runs (80 to 89 atoms): 29 to 641 s each on 16 vCPUs (AMD EPYC).", "r²SCAN+rVV10 single point on a slab in our DFT code, with a search for lower electronic states, 2 runs (80 to 89 atoms): 193 to 499 s each on 16 vCPUs (AMD EPYC, Intel Xeon).", "optB88-vdW single point on a slab in our DFT code, with a search for lower electronic states, 2 runs (80 to 89 atoms): 49 to 204 s each on 16 vCPUs (AMD EPYC, Intel Xeon).", "RPBE single point on a slab in our DFT code, with a search for lower electronic states, 2 runs (80 to 89 atoms): 56 to 78 s each on 16 vCPUs (AMD EPYC, Intel Xeon).", "searches for saddles and their ends with a learned potential, and not DFT (89 atoms): 22 s on one shared H100.", "rev-vdW-DF2 force constants of an adsorbate by finite differences in our DFT code, 2 runs (89 atoms): 900 to 1,657 s each on 16 vCPUs (AMD EPYC, Intel Xeon)."]}